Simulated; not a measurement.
{"formula": "SrCaSi", "space_group": "Pnma", "property": "point defect", "of": {"defect": "La on Sr's site"}, "method": {"name": "r²SCAN supercell at one k-point, searched from several starting structures in PBEsol, corrected for its size, and set against HSE06's band edges", "program": "VASP 6.6.1, with our DFT code for the band edges and the permittivity, and pydefect 0.10.1 for the correction", "known_error": "Twenty donors' levels were 0.15 eV from measured ones on average, but the seven deeper than 0.1 eV were 0.4 off and the worst 1.4; formation energies were 0.5 eV off for Schottky and Frenkel pairs, nearly all in halides, and a like calculation of neutral oxygen vacancies was 0.8 eV off."}, "notes": ["Charges from +1 to −1 were calculated, in a supercell of 48 atoms whose images lie 12.2 Å apart. There, at one mean-value k-point, away from Γ, VASP relaxed eleven defect structures with PBEsol, and then, with r²SCAN, the best at each charge that the defect held. A relaxation stops, often at its first step in the second functional, once it is predicted to gain under 4 meV more in the first or 8 meV in the second, and that gain is counted. One that runs out of steps may have up to 50 meV left. The size correction (after Kumagai and Oba) uses a static permittivity of 23 to 26 by axis.", "Where La has a partly filled d or f shell, its levels are less sure, since r²SCAN misplaces such a shell.", "Only the nearest neighbours are listed, so longer bonds may be left out."], "caution": "Some of these results are doubtful; see the notes after them.", "structure": {"cell": {"a": 8.098, "b": 4.933, "c": 9.097}, "sites": [["Sr", "4c", 0.0222, 0.25, 0.1794], ["Ca", "4c", 0.1475, 0.25, 0.5744], ["Si", "4c", 0.2681, 0.25, 0.895]], "relaxed_in": "r²SCAN", "starting_structure": "a measured one from the Crystallography Open Database"}, "values": {"host_band_gap_eV": 0.86, "stable_charges": [1, 0], "transition_levels": [{"charges": "+1/0", "above_valence_band_eV": 0.85, "below_conduction_band_eV": 0.01, "kind": "shallow donor"}], "formation_energy_with_fermi_level_at_valence_band_top_eV": {"+1": -0.41, "0": 0.44}, "formation_energy_with_fermi_level_in_mid_gap_eV": 0.02, "growth_for_these_energies": {"favours_the_defect": "most", "chemical_potentials_from_elements_at_0_K_eV": {"La": -0.23, "Sr": 0.0}, "in_equilibrium_with": ["elemental Ca", "solid CaLa₂Si₂ (structure by analogy)"]}}, "ground_state": {"method": "r²SCAN", "program": "our DFT code", "energy_above_hull_meV_per_atom": 0, "magnetic_order": "none"}, "notes_on_the_results": {"notes": ["Aligned by the mean electrostatic potential, HSE06's valence-band top lies 0.15 eV below r²SCAN's, and its conduction-band bottom 0.01 eV above r²SCAN's, whose gap is 0.69 eV with the supercell's settings. Unless it is said below, a deep level stays put while those edges move, so its depth changes by that edge's shift.", "The level (+1/0) is shallow: no deeper state of its electron was found by a search that began in PBEsol, and a hydrogen-like model with a calculated band mass of 0.28 free-electron masses binds it by under 0.01 eV.", "At a charge of +1, it has 5 Si at 3.07 to 3.51 Å and 6 Ca at 3.65 to 3.81 Å, where Sr had 5 Si at 3.26 to 3.58 Å and 6 Ca at 3.60 to 3.81 Å.", "With the Fermi level at the valence-band top, the formation energy is 1.67 eV at a charge of −1. By these runs that charge is never stable, and in a larger cell the defect may not keep it.", "With the Fermi level less than 0.41 eV above the valence-band top its energy is below zero, so it would form until it had pushed the Fermi level back.", "The remaining notes are on the crystal's structure and ground state.", "At its size, the gap in r²SCAN is typically 20 to 40% too narrow, by our tests, and can be under half the real one."]}, "run_times": {"this_property": ["Our DFT code, r²SCAN single point (12 atoms, 45 k-points): 8 s on 4 vCPUs (AMD EPYC).", "Our DFT code, HSE06 single point with band energies (12 atoms, 54 k-points, bands at 3 k-points): 2.5 min on 16 vCPUs (AMD EPYC).", "Our DFT code, r²SCAN single point with band energies (12 atoms, 54 k-points, bands at 4 k-points): 9 s on 4 vCPUs (AMD EPYC).", "Our DFT code, r²SCAN DFPT Γ-point phonons, permittivity and Born charges with their ground state (12 atoms, 108 k-points, 500-point k-mesh for the density and further k-points of its own for the field's response): 2.3 min on 16 vCPUs (AMD EPYC).", "pydefect, finite-size charge corrections, 11 runs: 2 s each on 4 vCPUs (AMD EPYC), summing to 22 s.", "Its runs, timed or not, include those on the perfect crystal, and any on an element, but not those behind its hull of competing phases."]}}